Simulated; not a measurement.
{"formula": "SnO2", "space_group": "Pa-3", "property": "point defect", "of": {"defect": "Hf on Sn's site"}, "method": {"name": "HSE06 supercell at one k-point, with the atoms held where r²SCAN left them after a search in PBEsol, and corrected for its size", "program": "VASP 6.6.1, with our DFT code for the band gap and the permittivities, and pydefect 0.10.1 for the correction", "known_error": "Twelve levels of V to Ni in five semiconductors, none an oxide or halide, lay 0.2 eV too near the valence band on average and up to 0.75; those tests had no 4d or 5d guest."}, "notes": ["Where Hf has a partly filled d or f shell, its levels are less sure, since its structures and spins come from semilocal functionals, and a hybrid too can misplace such a shell.", "An electron that might trap itself beside it wasn't sought. This Hf has no valence electron left to give once the defect's charge is 0, so at +2 the further holes are on the host's atoms. Only the nearest neighbours are listed, so longer bonds may be left out.", "Spin–orbit coupling is left out, though it is strong in the 5d shell of Hf, so any level or spin that involves that shell is less sure.", "The remaining notes are on the crystal's structure and ground state.", "The gap of an oxide of Zn, Cd, In or tetravalent Sn in r²SCAN is often half the real one."], "caution": "Some of these results are doubtful; see the notes after them.", "structure": {"cell": {"a": 5.101}, "sites": [["Sn", "4a", 0, 0, 0], ["O", "8c", 0.3397, 0.3397, 0.3397]], "relaxed_in": "r²SCAN", "starting_structure": "a calculated one from the Materials Project"}, "values": {"host_band_gap_eV": 2.57, "stable_charges": null, "transition_levels": [{"charges": "+2/0", "above_valence_band_eV": null, "below_conduction_band_eV": null}]}, "ground_state": {"method": "r²SCAN", "program": "our DFT code", "energy_above_hull_meV_per_atom": 99, "magnetic_order": "none"}, "notes_on_the_results": {"notes": ["Charges from +2 to −2 were calculated, in a supercell of 96 atoms whose images lie 10.2 Å apart. There, at one mean-value k-point, away from Γ, VASP relaxed 18 defect structures with PBEsol, and then, with r²SCAN, the best at each charge that the defect held. A relaxation stops, often at its first step in the second functional, once it is predicted to gain under 4 meV more in the first or 8 meV in the second, and that gain is counted. One that runs out of steps may have up to 50 meV left. The size correction (after Kumagai and Oba) uses a static permittivity of 21.", "VASP then ran HSE06 on three of the defect's structures and on the perfect cell, with the atoms held. Those are the states that were stable in r²SCAN or might become so, with any other spin that lay lowest in PBEsol but that neither of the two could hold, and the hybrid hasn't tested any other charge. The valence-band top is the perfect cell's highest level, moved by r²SCAN's step from its k-point to the true top, and the gap of 2.6 eV is HSE06's by our DFT code. These values leave out spin–orbit coupling, which hardly changes the ground state's gap.", "The study in r²SCAN has these doubts. A hole traps itself beside it by 0.77 eV, and in the perfect crystal by 0.64 eV, so the defect hardly binds it, and the energy and levels at a charge of +1 aren't counted. Whether a charge more positive than 0 is stable isn't known, since that turns on an energy that this method can't give. The hybrid ran only on its structures, so a level beside a charge of +1 isn't settled here either.", "As the Fermi level rises through the gap, the defect's charge seems to go from +2 to 0. (+2/0) isn't settled, and came out 0.65 eV above the valence-band top and 1.92 eV below the conduction-band bottom. It takes more than one electron at once, but there the charge +1 lies 0.09 eV higher, so near that a negative U isn't shown. No negative state was found to be stable in the gap.", "Counting from the valence-band top, the study from r²SCAN's energies, in the same gap, has (+2/+1) unsettled at 0.42 eV; (+1/0) at 0.77 eV. That study's energy at a charge of +1 isn't plain r²SCAN's, whose self-interaction tends to spread a carrier. The trapped hole's energy is taken from its orbital, as calculated in the same structure without that carrier. Not all of that study's levels are settled.", "At a charge of 0, it has 7 O at 2.07 to 2.46 Å, where Sn had 6 O at 2.08 Å. At a charge of +2, it has 6 O at 1.98 to 2.27 Å, where Sn had 6 O at 2.08 Å, and lies 0.3 Å off the site, and one O atom has moved 1.0 Å off its site, and two O have formed a bond of 1.50 Å.", "At a charge of +2, HSE06 leaves a force of 1.1 eV/Å, net of any in the perfect cell, on an atom, so that state might gain up to some tenths of an eV by relaxing. With self-interaction taken out, the study in r²SCAN traps a hole 0.77 eV from the valence-band top, at a charge of +1. Methods can differ by half an eV or more on such a carrier, even on one structure.", "HSE06 often makes so wide a gap too narrow, by a few tenths of an eV or, in the widest, by over 2 eV, so levels may lie further from one edge or both than is given, and one just inside the true gap may be missed.", "The remaining notes are on the crystal's structure and ground state.", "The crystal lies 99 meV per atom above another structure of this formula, one from the Materials Project in space group P4_2/mnm."]}, "run_times": {"this_property": ["Our DFT code, r²SCAN single point (12 atoms, 5×5×5 k-mesh): 7 s on 4 vCPUs (Intel Xeon).", "Our DFT code, HSE06 single point with band energies (12 atoms, 5×5×5 k-mesh, bands at 1 k-point): 22 s on 16 vCPUs (Intel Xeon).", "Our DFT code, r²SCAN single point with band energies (12 atoms, 128 k-points, bands at 4 k-points): 6 s on 4 vCPUs (Intel Xeon).", "Our DFT code, r²SCAN DFPT Γ-point phonons, permittivity and Born charges with their ground state (12 atoms, 108 k-points, further k-points of its own for the field's response): 27 s on 16 vCPUs (AMD EPYC).", "pydefect, finite-size charge corrections, 26 runs: 2 to 6 s each on 4 vCPUs, summing to 83 s.", "Its runs, timed or not, include those on the perfect crystal, and the semilocal search for the defect's structures."]}}